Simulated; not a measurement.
{"formula": "MnCo", "space_group": "Cm", "property": "orbital make-up of the electronic states", "method": {"name": "r²SCAN, with Löwdin's projections of the states", "program": "our DFT code", "known_error": "In our tests on 61 crystals, our DFT code and VASP agreed within 0.05 eV on a centre and 1 point on a share nine times in ten, but another choice of orbitals often changes a share by 10 to 60% of itself, and typically moves a centre by 0.1 eV, or by 0.3 for an early metal's d and 0.7 for a metal's p."}, "notes": ["Our DFT code projects the states on free atoms' orbitals, made orthogonal by Löwdin's method, and our own script averages over energy, so counts and shares are approximate.", "A shell's centre is the mean energy of the middle 80% of its filled states, over all its element's atoms, and its marks are the means around their 10% and 90% points. Its count includes its share of the bonds, so a formally empty shell has one too.", "Energies are from the Fermi level, and states are counted down to −12 eV. A shell may have gaps between its marks, so its centre is a mean and needn't be a level. Weight in a distant band can pull a mark far out, and the centre too.", "Densities of states are of both spins, and are converged to about 5%, except beside narrow peaks and in dips. Those at the Fermi level are averaged over about 0.1 eV, so beside a steep edge they take in its tail.", "The rest of the states lies in shells that aren't named, such as most elements' outer s, or in no orbital, as between the atoms. Most metals' empty p shells aren't projected on, so their neighbours' counts and shares take in part of that weight.", "The remaining notes are on the crystal's structure and ground state.", "r²SCAN puts the magnetic metals Cr, Fe and Co too low in energy beside many of their compounds, so one that has been made can seem unstable, most of all where that element is among its competing phases.", "r²SCAN can give a metal moments that are too large, or that the real one lacks, and can choose the wrong order.", "r²SCAN's large moments on Mn made several metals' volumes over 5% too large in our tests."], "caution": "The crystal's structure or ground state is in some doubt; see the notes after the results.", "structure": {"cell": {"a": 8.949, "b": 2.936, "c": 5.917, "beta": 109.33}, "sites": [["Mn", "2a", 0, 0, 0], ["Mn", "2a", 0.0034, 0, 0.5116], ["Mn", "2a", 0.3275, 0, 0.1711], ["Co", "2a", 0.3169, 0, 0.6616], ["Co", "2a", 0.6653, 0, 0.3408], ["Co", "2a", 0.6674, 0, 0.8364]], "relaxed_in": "r²SCAN", "starting_structure": "a calculated one from the Alexandria database"}, "values": {"filled_shells": {"Mn 3d": {"electrons_per_atom": 5.7, "centre_eV": -2.85, "lower_mark_eV": -4.6, "upper_mark_eV": -1.2}, "Co 3d": {"electrons_per_atom": 7.8, "centre_eV": -2.53, "lower_mark_eV": -4.5, "upper_mark_eV": -0.9}}, "states_at_the_fermi_level_per_eV_per_atom": 0.52, "mean_states_per_eV_per_atom_in_ranges_from_the_fermi_level": {"−1.5 to 0 eV": 1.0, "−0.3 to 0 eV": 0.53, "0 to 0.3 eV": 0.54, "0 to 1.5 eV": 0.76}, "shares_at_the_fermi_level_percent": {"Co 3d": 50, "Mn 3d": 26, "the rest": 24}, "states_at_the_fermi_level_per_eV_per_atom_of_its_element": {"Mn 3d": 0.27, "Co 3d": 0.52}}, "ground_state": {"method": "r²SCAN", "program": "our DFT code", "energy_above_hull_meV_per_atom": 100, "magnetic_order": "antiferromagnetic"}, "notes_on_the_results": {"notes": ["Within 1.5 eV of the Fermi level the density of states, per eV and atom and averaged over about 0.1 eV, is highest (2.08) at the lower end of that range. Within 1.5 eV of the Fermi level it is lowest (0.48) at −0.30 eV.", "The remaining notes are on the crystal's structure and ground state.", "The crystal's relaxation moved far from the starting structure.", "Another structure of this formula, one from the Materials Project in space group Pm-3m, lies 30 meV per atom below the crystal."]}, "run_times": {"this_property": ["Our DFT code, r²SCAN single point with density of states (12 atoms, 420 k-points, 2,112-point k-mesh for the density of states, spin-polarised): 11 min on 16 vCPUs (Intel Xeon)."]}}